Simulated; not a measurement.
{"formula": "Er3O2F5", "space_group": "Pnma", "property": "band gap", "method": {"name": "HSE06, without phonons or spin–orbit coupling", "program": "our DFT code"}, "notes": ["Real 4f levels can lie within the gap, and absorb light below it.", "The remaining notes are on the crystal's structure and ground state.", "Er is calculated as trivalent, with its 4f electrons held in the core, so their moment and levels are left out. Its PAW file is pslibrary's, regenerated with an added f projector that was set by agreement with VASP."], "structure": {"cell": {"a": 5.557, "b": 16.897, "c": 5.294}, "sites": [["Er", "4c", 0.2383, 0.25, 0.0415], ["Er", "8d", 0.1737, 0.0972, 0.4622], ["O", "8d", 0.0378, 0.6684, 0.7973], ["F", "4c", 0.1134, 0.25, 0.6385], ["F", "8d", 0.115, 0.5137, 0.7158], ["F", "8d", 0.1646, 0.6261, 0.3269]], "relaxed_in": "r²SCAN", "starting_structure": "a calculated one from the Materials Project"}, "values": {"band_gap_eV": 7.49, "gap_type": "direct", "valence_top_at": "Γ", "conduction_bottom_at": "Γ", "least_direct_gap_eV": 7.49}, "ground_state": {"method": "r²SCAN", "program": "our DFT code", "energy_above_hull_meV_per_atom": 0, "band_gap_eV": 6.43, "magnetic_order_without_4f_moments": "none"}, "notes_on_the_results": {"on_the_method": {"known_error": "In our tests on 19 crystals other than halides to which it gave over 6 eV, HSE06 missed the measured gap, mostly an edge of absorption, by 0.65 eV on average, and was usually too narrow."}}, "run_times": {"this_property": ["Our DFT code, HSE06 single point with band energies (40 atoms, 12 k-points, bands at 6 k-points): 10 min on 16 vCPUs (AMD EPYC)."]}}